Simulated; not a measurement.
{"formula": "RbCu2I3", "space_group": "Pnma", "property": "effective masses", "method": {"name": "r²SCAN+rVV10 without spin–orbit coupling or phonons, as the bare bands' conductivity masses, averaged over each edge's carriers at 300 K", "program": "The DFT code and BoltzTraP2 26.3.1", "known_error": "We have no test on bands as narrow as its holes', whose masses depend strongly on the functional, and whose real carriers often hop as small polarons, while in our tests the electrons' masses of 12 semiconductors were 8% off HSE06's."}, "notes": ["A carrier's mass is the harmonic mean over directions.", "The distance to the next band is the least at one k-point, among the states within 0.1 eV of the edge.", "Spin–orbit coupling on its heavy atoms can change the masses markedly.", "Spin–orbit coupling splits a degenerate valence top, and can make the holes' density-of-states mass lighter.", "Coordinates of k are in the reciprocal axes of the conventional cell.", "The remaining notes are on the crystal's structure and ground state.", "r²SCAN binds monovalent Cu in halides too weakly against divalent Cu and the metal, by 0.3 to 0.5 eV for each Cu atom in our tests against measurement. So it makes the real CuCl, CuBr and CuI unstable, and halides with less Cu too stable.", "r²SCAN+rVV10 puts Cu's and Ag's filled d levels too high, so such a compound's gap is typically 1 to 2 eV too narrow, and can close.", "With spin–orbit coupling a gap in r²SCAN+rVV10 is usually too narrow, so it needn't be nearer the real one than the gap without."], "caution": "The crystal's structure or ground state is in some doubt; see the notes after the results.", "values": {"electron_mass_mₑ": 0.29, "electron_masses_by_direction_mₑ": {"along c": 0.27, "along a": 0.29, "along b": 0.34}, "electron_density_of_states_mass_mₑ": 0.29, "effective_density_of_conduction_states_at_300_K_per_cm3": 3.9e+18, "conduction_bottom_at": "Γ", "distance_to_the_next_conduction_band_eV": 0.39, "hole_mass_mₑ": 7.6, "hole_masses_by_direction_mₑ": {"along a": 6.4, "along b": 7.6, "along c": 9.6}, "hole_density_of_states_mass_mₑ": 11, "effective_density_of_valence_states_at_300_K_per_cm3": 9.3e+20, "valence_top_at": "zone-boundary point k = (0.5, 0, 0)", "distance_to_the_next_valence_band_eV": 0.0}, "structure": {"cell": {"a": 13.689, "b": 5.185, "c": 11.109}, "sites": [["Rb", "4c", 0.1797, 0.25, 0.0245], ["Cu", "8d", 0.0207, 0.001, 0.3397], ["I", "4c", 0.1095, 0.25, 0.5239], ["I", "4c", 0.3314, 0.25, 0.7503], ["I", "4c", 0.4266, 0.25, 0.3278]], "relaxed_in": "r²SCAN+rVV10", "starting_structure": "a calculated one from the Materials Project"}, "ground_state": {"method": "r²SCAN+rVV10", "program": "dft", "energy_above_hull_meV_per_atom": 5, "magnetic_order": "none"}, "notes_on_the_results": {"notes": ["The valence band comes within 0.02 eV of its top at Γ too.", "Two bands meet at the valence top, to within 5 meV.", "The remaining notes are on the crystal's structure and ground state.", "The crystal's relaxation moved far from the starting structure.", "The ground state's band edges weren't searched for again with spin–orbit coupling, so its gap with that may be too wide."]}, "run_times": {"this_property": ["r²SCAN+rVV10 single point with band energies, 6 runs (24 atoms, 12 k-points): from 32 s (bands at 77 k-points) to 7.4 min (bands at 320 k-points) on 16 vCPUs, summing to 19 min.", "r²SCAN+rVV10 single point with band energies (24 atoms, 12 k-points, bands at 1 k-point): 41 s on 4 vCPUs (Intel Xeon).", "BoltzTraP2, band interpolation and Boltzmann transport (24 atoms, 14 bands, 446 irreducible k-points): 10 s on 4 vCPUs (AMD EPYC).", "Together these used 5.2 vCPU-hours."]}}